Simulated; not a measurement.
{"subject": "A step of wet etching: the Ta–O bond of TaO(OH)₂–OTaO(OH)₂, attacked in water by HF₂⁻, with 3 further water molecules", "context": "The cluster is a free molecule that stands for one site of Ta₂O₅, with no lattice to hold it. A metal starts with at most four neighbours here, fewer than it has in many solids, and so may react far more easily than its film. Its levels include its uptake of water, which is taken to be fast, so they aren't like for like with a nonmetal's. It can take up only the case's own few waters, which it shares with any second metal, so it may still have too few. The etchant is met in buffered and dilute HF. Clusters and etchants are crossed systematically, so this needn't be a workable etch, and one step's rate isn't a film's etch rate.", "cluster_smiles": "[O]=[Ta]([OH])([OH])[O:2][Ta:1](=[O])([OH])[OH]", "etchant_smiles": "[F-:3].F", "numbered_atoms": "1 is the centre, 2 leaves it, and 3 or an atom like it attacks. Protons on N, O, S and halogens are free to move, so the names are of the starting forms.", "total_charge": -1, "method": {"search": "A learned potential (OrbMol-v2), with a correction for the solvent that we fitted to DFT, searched at random for the complexes, intermediates and saddles, with protons passing directly or by way of the other molecules. It kept only paths on which the named etchant breaks the named bond, though a water may bind the centre too, and which leave the cluster's other bonds whole. So an attack by another of the molecules, on another bond or on a capping group may be faster. It also left out structures with a further bridge to a metal, which can be much lower. Most of that search ran on a quicker network that we taught to copy the potential, which then refined the lowest. A second search tried more of the waters on each metal, and other ways of sharing them and their protons, at the minima and saddles of the likelier paths, and a third did so again at those that then seemed to decide the barrier. DFT converged those that seemed clearly lower, and ωB97M-V chose among them. B3LYP-D4 binds each of a metal's ligands about 10 kJ/mol more weakly than ωB97M-V. That, and its liking for H₃O⁺, were then allowed for in choosing those forms, the paths and the side wells. All structures are closed shells, so no path by way of radicals, or of the solid's own electrons and holes, was searched.", "structures_and_vibrations": "B3LYP-D4 in PySCF, in a C-PCM continuum of water with SMD's radii (but at least 2 Å for metals), then converged the lowest candidates, followed each saddle downhill to both its ends by relaxations in short steps, and gave the vibrations, by differences of its forces. Its basis is def2-SVP on H to F, and def2-TZVP on heavier atoms without the main groups' f functions, with diffuse functions on N, chalcogens and halogens. Every structure, vibration and energy here is from DFT or beyond. ", "energies": "Final energies are single points by PySCF, in the def2-TZVPD basis with density fitting, in SMD's continuum of water at 25 °C, with SMD18's radii for Br and I and at least 2 Å for each metal. Elements past Kr have def2's scalar-relativistic core potentials, and there is no other relativity, no spin–orbit coupling and no counterpoise correction. The second continuum is C-PCM, with 1.2 times the van der Waals radii (1.32 Å for H, and at least 2.4 Å for metals) and no surface tensions. The values in a vacuum are on the same structures. There most ions with two or more negative charges don't bind their last electrons, which only the basis holds in. CCSD(T) is a composite estimate of its basis limit in a vacuum, with ωB97M-V's solvation energy added: Hartree–Fock in quadruple zeta, MP2's correlation extrapolated from triple and quadruple zeta (both by PySCF), and Psi4's DLPNO-CCSD(T) less its local MP2 in triple zeta, with its normal cut-offs, but for a tight one on pairs and looser ones on triples. The bases are jun-cc-pV(n+d)Z for H, B to F and Al to Cl, cc-pwCVnZ for the d block, and aug-cc-pwCVnZ less its highest diffuse shell for the heavier p block, with core potentials from Cu on. The d block's outer cores and the heavier p block's d shells are correlated, and other cores are frozen. On 14 small reactions of ours, the local approximation was 0.014 eV (0.6% of their mean size) from canonical CCSD(T) on average, and at most 0.04 eV (3%), and bound every complex a little too weakly.", "charges_and_bond_orders": "Charges, Wiberg's bond orders (both in intrinsic atomic orbitals) and frontier levels are ωB97M-V's in SMD. Atoms are numbered by their lines in that point's own structure, and angles are in degrees.", "free_energies": "A free energy adds to each method's energy the zero-point and thermal terms of a rigid rotor and harmonic oscillator, with Grimme's free-rotor entropy for soft modes, at 1 mol/L. Each state is the lowest arrangement that was found for it, with no symmetry number or entropy of conformers, so values are for one bond. Changes of conformer and of hydrogen bonds, the moves of protons away from an intermediate's centre or within the reactants' and products' complexes, and a metal's uptake of water are all taken to be fast.", "barriers_and_rates": "The barrier is the largest rise in free energy along the path, from the separate reactants, their complex, or any intermediate that is reached before that rise's top. B3LYP-D4, with estimated thermal terms, judges which minima off the path are so reached. But where such a minimum seemed deep enough to raise the barrier, and its way in lay within about 30 kJ/mol of that top, ωB97M-V at 25 °C settles it for all methods. Every method's barrier is along the path that is lowest by ωB97M-V, which needn't be its own lowest. Rates are Eyring's, with no tunnelling or recrossing. The continuum is that of pure water at 25 °C at every temperature, which is a rough stand-in for a hot or concentrated bath, and its own entropy is counted in the energy. Bringing molecules together costs a gas's entropy here, so a barrier from the separate reactants probably grows too fast with temperature, by roughly 15 kJ/mol in 100 K, and these rates give no reliable activation energy."}, "known_errors": "These calculations missed their check against measurements, in every method. On 31 measured rates of molecules in water, ωB97M-V's barriers are 13 kJ/mol (17%) off on average, which is over a hundredfold in rate. It orders 49 of 53 clearly different pairs of molecules' rates rightly, but its differences are about as far off as the measured ones are large. Against 19 etch rates of Si, Ge and their compounds, each taken as one site's barrier, it's 27 kJ/mol (30%) off, and orders only 16 of 21 clear pairs rightly, so it doesn't predict selectivities. Its 22 activation energies are 30 kJ/mol (51%) too low on average. No molecule tested an oxidation, fluoride's attack on Si, or any bond of Si or Ge but Si–O, and nothing tested HfO₂, ZrO₂, a low-k film or any III–V compound but AlN. For metals, ωB97M-V's barriers are 15 kJ/mol (29%) too low on average for eight exchanges on dissolved Al and Ga. Against nine etch rates of metals' oxides they are 44 (54%) too low, and order only 8 of 14 clear pairs rightly. In our own tests, three new searches in place of the one, with an earlier and less thorough way of following them up, moved 102 barriers by 4 kJ/mol (6%) on average, 13 of them by over 10, and by at most 26. Converging and vibrating the structures again in a triple-zeta basis on every atom moved 21 smaller cases' barriers by 1.2 kJ/mol (1.4%) on average, and by at most 4. The forces leave out the grid's response. Adding it, on a finer grid, moved 34 structures' free energies by 0.3 kJ/mol on average (0.4% of a typical barrier), and by at most 3.", "separate_reactants": {"about": "The zero of every level is the cluster alone at 1 mol/L, and the etchant together with its waters at 1 mol/L, each in the continuum. Its metal has taken up no more water there, so the other levels include any that it then binds. The etchant's waters are arranged as in a further search, for forms with fewer hydrogen bonds, whose softer vibrations lower the free energy. ", "cluster": {"centre": "Ta6", "centre's_charge": 2.02, "centre's_neighbours": [{"atoms": "Ta6–O5", "group": "O(Ta), which leaves", "length_ang": 1.925, "bond_order": 0.86, "charge": -0.82, "hydrogen_bonds_accepted": 0}, {"atoms": "Ta6–O7", "group": "O", "length_ang": 1.758, "bond_order": 1.72, "charge": -0.82, "hydrogen_bonds_accepted": 0, "angle_from_the_leaving_atom": 108}, {"atoms": "Ta6–O8", "group": "OH", "length_ang": 1.923, "bond_order": 0.92, "charge": -0.82, "hydrogen_bonds_accepted": 0, "angle_from_the_leaving_atom": 110}, {"atoms": "Ta6–O9", "group": "OH", "length_ang": 1.923, "bond_order": 0.91, "charge": -0.82, "hydrogen_bonds_accepted": 0, "angle_from_the_leaving_atom": 110}], "highest_filled_eV": -11.182, "lowest_empty_eV": 0.544}, "etchant_with_its_waters": {"molecules": "HF₂⁻ + 3 H₂O", "highest_filled_eV": -11.33, "imaginary_modes_counted_as_real_per_cm": ["52i"]}}, "mechanism": "binding first: the metal takes a new group, beside its waters or in place of one, and the bond breaks afterwards", "lowest_path_found": [{"point": "the reactants' complex", "molecules": "Ta₂H₁₀O₁₀ + HF₂⁻", "free_energy_at_25_C_kJ_per_mol": {"ωB97M-V": -65.8, "PBE0-D3(BJ)": -51.3, "r²SCAN-D4": -71.9, "LC-ωPBE-D3(BJ)": -64.5, "ωB97M-V in C-PCM": -113.2}, "energy_without_thermal_terms_by_ωB97M-V_kJ_per_mol": -152.8, "centre": "Ta6", "centre's_charge": 1.99, "centre's_neighbours": [{"atoms": "Ta6–O5", "group": "O(Ta), which leaves", "length_ang": 1.897, "bond_order": 1.01, "charge": -0.82, "hydrogen_bonds_accepted": 0}, {"atoms": "Ta6–O7", "group": "OH", "length_ang": 1.935, "bond_order": 0.9, "charge": -0.81, "hydrogen_bonds_accepted": 0, "angle_from_the_leaving_atom": 98}, {"atoms": "Ta6–O8", "group": "OH₂", "length_ang": 2.217, "bond_order": 0.36, "charge": -0.73, "hydrogen_bonds_accepted": 0, "angle_from_the_leaving_atom": 82}, {"atoms": "Ta6–O9", "group": "OH₂", "length_ang": 2.218, "bond_order": 0.36, "charge": -0.73, "hydrogen_bonds_accepted": 0, "angle_from_the_leaving_atom": 82}, {"atoms": "Ta6–O13", "group": "OH", "length_ang": 1.941, "bond_order": 0.89, "charge": -0.81, "hydrogen_bonds_accepted": 0, "angle_from_the_leaving_atom": 158}, {"atoms": "Ta6–O14", "group": "OH", "length_ang": 1.936, "bond_order": 0.9, "charge": -0.81, "hydrogen_bonds_accepted": 0, "angle_from_the_leaving_atom": 98}]}, {"point": "saddle 1", "what": "Between the two ends of its descents, Ta6–F10 forms and H22 moves from F10 to F11.", "unstable_mode_per_cm": "84i", "that_mode_mostly_changes": ["Ta6–F10"], "free_energy_at_25_C_kJ_per_mol": {"ωB97M-V": -42.8, "PBE0-D3(BJ)": -21.5, "r²SCAN-D4": -48.1, "LC-ωPBE-D3(BJ)": -38.5, "ωB97M-V in C-PCM": -92.1}, "energy_without_thermal_terms_by_ωB97M-V_kJ_per_mol": -133.2, "centre": "Ta6", "centre's_charge": 1.95, "centre's_neighbours": [{"atoms": "Ta6–O5", "group": "OH(Ta), which leaves", "length_ang": 2.106, "bond_order": 0.5, "charge": -0.8, "hydrogen_bonds_accepted": 0}, {"atoms": "Ta6–O7", "group": "O", "length_ang": 1.775, "bond_order": 1.62, "charge": -0.81, "hydrogen_bonds_accepted": 1, "angle_from_the_leaving_atom": 98}, {"atoms": "Ta6–O8", "group": "OH", "length_ang": 2.032, "bond_order": 0.62, "charge": -0.85, "hydrogen_bonds_accepted": 1, "angle_from_the_leaving_atom": 80}, {"atoms": "Ta6–O9", "group": "OH", "length_ang": 1.979, "bond_order": 0.77, "charge": -0.88, "hydrogen_bonds_accepted": 0, "angle_from_the_leaving_atom": 85}, {"atoms": "Ta6–F10", "group": "FH", "length_ang": 3.032, "bond_order": 0.05, "charge": -0.6, "hydrogen_bonds_accepted": 0, "angle_from_the_leaving_atom": 77}, {"atoms": "Ta6–O12", "group": "OH", "length_ang": 1.947, "bond_order": 0.89, "charge": -0.82, "hydrogen_bonds_accepted": 0, "angle_from_the_leaving_atom": 159}], "other_changing_bonds": [{"atoms": "F10–H22", "length_ang": 1.039, "bond_order": 0.52}, {"atoms": "F11–H22", "length_ang": 1.29, "bond_order": 0.29}]}, {"point": "intermediate 1", "what": "an intermediate with the bond whole, and a new group other than water on the metal", "molecules": "Ta₂H₁₁O₁₀F + F⁻", "free_energy_at_25_C_kJ_per_mol": {"ωB97M-V": -94.2, "PBE0-D3(BJ)": -67.6, "r²SCAN-D4": -98.4, "LC-ωPBE-D3(BJ)": -89.8, "ωB97M-V in C-PCM": -147.0}, "energy_without_thermal_terms_by_ωB97M-V_kJ_per_mol": -198.2, "centre": "Ta6", "centre's_charge": 1.95, "centre's_neighbours": [{"atoms": "Ta6–O5", "group": "OH(Ta), which leaves", "length_ang": 2.117, "bond_order": 0.48, "charge": -0.81, "hydrogen_bonds_accepted": 0}, {"atoms": "Ta6–O7", "group": "OH", "length_ang": 1.959, "bond_order": 0.85, "charge": -0.84, "hydrogen_bonds_accepted": 0, "angle_from_the_leaving_atom": 163}, {"atoms": "Ta6–O8", "group": "O", "length_ang": 1.78, "bond_order": 1.62, "charge": -0.79, "hydrogen_bonds_accepted": 1, "angle_from_the_leaving_atom": 96}, {"atoms": "Ta6–O9", "group": "OH", "length_ang": 2.018, "bond_order": 0.67, "charge": -0.84, "hydrogen_bonds_accepted": 1, "angle_from_the_leaving_atom": 86}, {"atoms": "Ta6–F11", "group": "F", "length_ang": 1.977, "bond_order": 0.6, "charge": -0.6, "hydrogen_bonds_accepted": 0, "angle_from_the_leaving_atom": 84}, {"atoms": "Ta6–O12", "group": "OH₂", "length_ang": 2.376, "bond_order": 0.23, "charge": -0.77, "hydrogen_bonds_accepted": 0, "angle_from_the_leaving_atom": 80}]}, {"point": "saddle 2", "what": "Between the two ends of its descents, H19 moves from O5 to F11.", "unstable_mode_per_cm": "254i", "that_mode_mostly_changes": ["O5–H19", "F11–H19"], "free_energy_at_25_C_kJ_per_mol": {"ωB97M-V": -92.0, "PBE0-D3(BJ)": -62.8, "r²SCAN-D4": -98.6, "LC-ωPBE-D3(BJ)": -87.9, "ωB97M-V in C-PCM": -150.9}, "energy_without_thermal_terms_by_ωB97M-V_kJ_per_mol": -178.9, "centre": "Ta6", "centre's_charge": 2.02, "centre's_neighbours": [{"atoms": "Ta6–O5", "group": "O(Ta), which leaves", "length_ang": 2.03, "bond_order": 0.65, "charge": -0.85, "hydrogen_bonds_accepted": 1}, {"atoms": "Ta6–O7", "group": "OH", "length_ang": 1.947, "bond_order": 0.88, "charge": -0.83, "hydrogen_bonds_accepted": 0, "angle_from_the_leaving_atom": 88}, {"atoms": "Ta6–O8", "group": "OH", "length_ang": 1.968, "bond_order": 0.84, "charge": -0.84, "hydrogen_bonds_accepted": 0, "angle_from_the_leaving_atom": 97}, {"atoms": "Ta6–F10", "group": "F", "length_ang": 2.026, "bond_order": 0.51, "charge": -0.59, "hydrogen_bonds_accepted": 1, "angle_from_the_leaving_atom": 88}, {"atoms": "Ta6–O13", "group": "OH", "length_ang": 2.036, "bond_order": 0.64, "charge": -0.83, "hydrogen_bonds_accepted": 1, "angle_from_the_leaving_atom": 84}, {"atoms": "Ta6–O14", "group": "OH", "length_ang": 1.962, "bond_order": 0.86, "charge": -0.83, "hydrogen_bonds_accepted": 0, "angle_from_the_leaving_atom": 170}], "other_changing_bonds": [{"atoms": "O5–H19", "length_ang": 1.278, "bond_order": 0.35}, {"atoms": "F11–H19", "length_ang": 1.095, "bond_order": 0.46}]}, {"point": "intermediate 2", "what": "an intermediate with the bond whole, and a new group other than water on the metal", "molecules": "Ta₂H₁₁O₁₀F + F⁻", "free_energy_at_25_C_kJ_per_mol": {"ωB97M-V": -112.0, "PBE0-D3(BJ)": -87.2, "r²SCAN-D4": -114.8, "LC-ωPBE-D3(BJ)": -108.6, "ωB97M-V in C-PCM": -167.0}, "energy_without_thermal_terms_by_ωB97M-V_kJ_per_mol": -207.0, "centre": "Ta6", "centre's_charge": 2.0, "centre's_neighbours": [{"atoms": "Ta6–O5", "group": "O(Ta), which leaves", "length_ang": 1.885, "bond_order": 1.02, "charge": -0.81, "hydrogen_bonds_accepted": 0}, {"atoms": "Ta6–O7", "group": "OH", "length_ang": 1.962, "bond_order": 0.83, "charge": -0.84, "hydrogen_bonds_accepted": 0, "angle_from_the_leaving_atom": 97}, {"atoms": "Ta6–O8", "group": "OH", "length_ang": 1.9, "bond_order": 1.02, "charge": -0.81, "hydrogen_bonds_accepted": 0, "angle_from_the_leaving_atom": 96}, {"atoms": "Ta6–O9", "group": "OH", "length_ang": 2.017, "bond_order": 0.68, "charge": -0.84, "hydrogen_bonds_accepted": 1, "angle_from_the_leaving_atom": 92}, {"atoms": "Ta6–F11", "group": "F", "length_ang": 1.993, "bond_order": 0.58, "charge": -0.61, "hydrogen_bonds_accepted": 0, "angle_from_the_leaving_atom": 162}, {"atoms": "Ta6–O12", "group": "OH₂", "length_ang": 2.33, "bond_order": 0.26, "charge": -0.73, "hydrogen_bonds_accepted": 0, "angle_from_the_leaving_atom": 81}]}, {"point": "saddle 3", "what": "Between the two ends of its descents, Ta6–F10 forms.", "unstable_mode_per_cm": "83i", "that_mode_mostly_changes": ["Ta6–F10"], "free_energy_at_25_C_kJ_per_mol": {"ωB97M-V": -83.7, "PBE0-D3(BJ)": -66.9, "r²SCAN-D4": -92.3, "LC-ωPBE-D3(BJ)": -82.1, "ωB97M-V in C-PCM": -140.8}, "energy_without_thermal_terms_by_ωB97M-V_kJ_per_mol": -175.2, "centre": "Ta6", "centre's_charge": 1.97, "centre's_neighbours": [{"atoms": "Ta6–O5", "group": "O(Ta), which leaves", "length_ang": 1.963, "bond_order": 0.75, "charge": -0.81, "hydrogen_bonds_accepted": 0}, {"atoms": "Ta6–O7", "group": "OH", "length_ang": 1.956, "bond_order": 0.85, "charge": -0.88, "hydrogen_bonds_accepted": 0, "angle_from_the_leaving_atom": 93}, {"atoms": "Ta6–O8", "group": "O", "length_ang": 1.784, "bond_order": 1.58, "charge": -0.84, "hydrogen_bonds_accepted": 1, "angle_from_the_leaving_atom": 99}, {"atoms": "Ta6–O9", "group": "OH", "length_ang": 2.036, "bond_order": 0.62, "charge": -0.85, "hydrogen_bonds_accepted": 1, "angle_from_the_leaving_atom": 83}, {"atoms": "Ta6–F10", "group": "F", "length_ang": 3.157, "bond_order": 0.04, "charge": -0.71, "hydrogen_bonds_accepted": 2, "angle_from_the_leaving_atom": 72}, {"atoms": "Ta6–F11", "group": "F", "length_ang": 1.984, "bond_order": 0.59, "charge": -0.6, "hydrogen_bonds_accepted": 0, "angle_from_the_leaving_atom": 158}]}, {"point": "intermediate 3", "what": "an intermediate with the bond whole, and a new group other than water on the metal", "molecules": "Ta₂H₉O₉F₂⁻ + H₂O", "free_energy_at_25_C_kJ_per_mol": {"ωB97M-V": -152.8, "PBE0-D3(BJ)": -120.7, "r²SCAN-D4": -148.9, "LC-ωPBE-D3(BJ)": -147.0, "ωB97M-V in C-PCM": -211.9}, "energy_without_thermal_terms_by_ωB97M-V_kJ_per_mol": -244.4, "centre": "Ta6", "centre's_charge": 2.04, "centre's_neighbours": [{"atoms": "Ta6–O5", "group": "O(Ta), which leaves", "length_ang": 1.889, "bond_order": 1.01, "charge": -0.81, "hydrogen_bonds_accepted": 0}, {"atoms": "Ta6–O7", "group": "OH", "length_ang": 2.021, "bond_order": 0.68, "charge": -0.85, "hydrogen_bonds_accepted": 1, "angle_from_the_leaving_atom": 87}, {"atoms": "Ta6–O8", "group": "OH", "length_ang": 1.996, "bond_order": 0.72, "charge": -0.82, "hydrogen_bonds_accepted": 1, "angle_from_the_leaving_atom": 89}, {"atoms": "Ta6–O9", "group": "OH", "length_ang": 1.997, "bond_order": 0.74, "charge": -0.85, "hydrogen_bonds_accepted": 1, "angle_from_the_leaving_atom": 96}, {"atoms": "Ta6–F10", "group": "F", "length_ang": 1.973, "bond_order": 0.62, "charge": -0.59, "hydrogen_bonds_accepted": 0, "angle_from_the_leaving_atom": 98}, {"atoms": "Ta6–F11", "group": "F", "length_ang": 1.991, "bond_order": 0.58, "charge": -0.61, "hydrogen_bonds_accepted": 0, "angle_from_the_leaving_atom": 170}]}, {"point": "saddle 4", "what": "Between the two ends of its descents, H22 moves from O1 to O12 and H25 moves from O12 to O5.", "unstable_mode_per_cm": "644i", "that_mode_mostly_changes": ["O5–H25", "O12–H25"], "free_energy_at_25_C_kJ_per_mol": {"ωB97M-V": -94.7, "PBE0-D3(BJ)": -67.7, "r²SCAN-D4": -105.7, "LC-ωPBE-D3(BJ)": -93.6, "ωB97M-V in C-PCM": -150.8}, "energy_without_thermal_terms_by_ωB97M-V_kJ_per_mol": -181.5, "centre": "Ta6", "centre's_charge": 2.04, "centre's_neighbours": [{"atoms": "Ta6–O5", "group": "O(Ta), which leaves", "length_ang": 2.004, "bond_order": 0.69, "charge": -0.86, "hydrogen_bonds_accepted": 1}, {"atoms": "Ta6–O7", "group": "OH", "length_ang": 1.951, "bond_order": 0.86, "charge": -0.83, "hydrogen_bonds_accepted": 0, "angle_from_the_leaving_atom": 97}, {"atoms": "Ta6–O8", "group": "OH", "length_ang": 1.939, "bond_order": 0.9, "charge": -0.85, "hydrogen_bonds_accepted": 0, "angle_from_the_leaving_atom": 88}, {"atoms": "Ta6–O9", "group": "OH", "length_ang": 1.974, "bond_order": 0.81, "charge": -0.85, "hydrogen_bonds_accepted": 0, "angle_from_the_leaving_atom": 170}, {"atoms": "Ta6–F10", "group": "F", "length_ang": 2.02, "bond_order": 0.52, "charge": -0.59, "hydrogen_bonds_accepted": 1, "angle_from_the_leaving_atom": 85}, {"atoms": "Ta6–F11", "group": "F", "length_ang": 1.998, "bond_order": 0.57, "charge": -0.61, "hydrogen_bonds_accepted": 0, "angle_from_the_leaving_atom": 87}], "other_changing_bonds": [{"atoms": "O1–H22", "length_ang": 1.451, "bond_order": 0.24}, {"atoms": "O5–H25", "length_ang": 1.322, "bond_order": 0.31}, {"atoms": "O12–H22", "length_ang": 1.063, "bond_order": 0.59}, {"atoms": "O12–H25", "length_ang": 1.128, "bond_order": 0.51}]}, {"point": "intermediate 4", "what": "an intermediate with the bond whole, and a new group other than water on the metal", "molecules": "Ta₂H₉O₉F₂⁻ + H₂O", "free_energy_at_25_C_kJ_per_mol": {"ωB97M-V": -126.7, "PBE0-D3(BJ)": -94.1, "r²SCAN-D4": -123.0, "LC-ωPBE-D3(BJ)": -120.5, "ωB97M-V in C-PCM": -184.2}, "energy_without_thermal_terms_by_ωB97M-V_kJ_per_mol": -220.8, "centre": "Ta6", "centre's_charge": 2.06, "centre's_neighbours": [{"atoms": "Ta6–O5", "group": "OH(Ta), which leaves", "length_ang": 2.14, "bond_order": 0.46, "charge": -0.82, "hydrogen_bonds_accepted": 0}, {"atoms": "Ta6–O7", "group": "OH", "length_ang": 1.982, "bond_order": 0.77, "charge": -0.83, "hydrogen_bonds_accepted": 1, "angle_from_the_leaving_atom": 93}, {"atoms": "Ta6–O8", "group": "OH", "length_ang": 1.897, "bond_order": 1.02, "charge": -0.81, "hydrogen_bonds_accepted": 0, "angle_from_the_leaving_atom": 84}, {"atoms": "Ta6–O9", "group": "OH", "length_ang": 1.937, "bond_order": 0.9, "charge": -0.81, "hydrogen_bonds_accepted": 0, "angle_from_the_leaving_atom": 173}, {"atoms": "Ta6–F10", "group": "F", "length_ang": 1.985, "bond_order": 0.58, "charge": -0.6, "hydrogen_bonds_accepted": 0, "angle_from_the_leaving_atom": 80}, {"atoms": "Ta6–F11", "group": "F", "length_ang": 1.97, "bond_order": 0.62, "charge": -0.58, "hydrogen_bonds_accepted": 0, "angle_from_the_leaving_atom": 86}]}, {"point": "saddle 5", "what": "Between the two ends of its descents, Ta6–O5 breaks.", "unstable_mode_per_cm": "39i", "that_mode_mostly_changes": ["O5–Ta6"], "free_energy_at_25_C_kJ_per_mol": {"ωB97M-V": -84.0, "PBE0-D3(BJ)": -60.6, "r²SCAN-D4": -88.1, "LC-ωPBE-D3(BJ)": -79.5, "ωB97M-V in C-PCM": -130.7}, "energy_without_thermal_terms_by_ωB97M-V_kJ_per_mol": -179.5, "centre": "Ta6", "centre's_charge": 1.99, "centre's_neighbours": [{"atoms": "Ta6–O5", "group": "OH(Ta), which leaves", "length_ang": 3.313, "bond_order": 0.03, "charge": -0.83, "hydrogen_bonds_accepted": 0}, {"atoms": "Ta6–O7", "group": "OH", "length_ang": 1.924, "bond_order": 0.93, "charge": -0.85, "hydrogen_bonds_accepted": 0, "angle_from_the_leaving_atom": 73}, {"atoms": "Ta6–O8", "group": "OH", "length_ang": 2.019, "bond_order": 0.65, "charge": -0.84, "hydrogen_bonds_accepted": 1, "angle_from_the_leaving_atom": 73}, {"atoms": "Ta6–O9", "group": "O", "length_ang": 1.767, "bond_order": 1.68, "charge": -0.83, "hydrogen_bonds_accepted": 0, "angle_from_the_leaving_atom": 175}, {"atoms": "Ta6–F10", "group": "F", "length_ang": 2.0, "bond_order": 0.55, "charge": -0.58, "hydrogen_bonds_accepted": 1, "angle_from_the_leaving_atom": 83}, {"atoms": "Ta6–F11", "group": "F", "length_ang": 1.975, "bond_order": 0.59, "charge": -0.6, "hydrogen_bonds_accepted": 0, "angle_from_the_leaving_atom": 76}]}, {"point": "the products' complex", "molecules": "TaH₇O₆ + TaH₄O₄F₂⁻", "free_energy_at_25_C_kJ_per_mol": {"ωB97M-V": -121.7, "PBE0-D3(BJ)": -92.0, "r²SCAN-D4": -124.0, "LC-ωPBE-D3(BJ)": -119.6, "ωB97M-V in C-PCM": -187.5}, "energy_without_thermal_terms_by_ωB97M-V_kJ_per_mol": -206.2, "centre": "Ta6", "centre's_charge": 2.04, "centre's_neighbours": [{"atoms": "Ta6–O5", "group": "OH₂(Ta), which leaves", "length_ang": 4.086, "bond_order": 0, "charge": -0.73, "hydrogen_bonds_accepted": 0}, {"atoms": "Ta6–O7", "group": "OH", "length_ang": 2.013, "bond_order": 0.69, "charge": -0.83, "hydrogen_bonds_accepted": 1}, {"atoms": "Ta6–O8", "group": "OH", "length_ang": 1.889, "bond_order": 1.05, "charge": -0.79, "hydrogen_bonds_accepted": 0}, {"atoms": "Ta6–O9", "group": "OH", "length_ang": 2.026, "bond_order": 0.66, "charge": -0.85, "hydrogen_bonds_accepted": 1}, {"atoms": "Ta6–F10", "group": "F", "length_ang": 1.995, "bond_order": 0.57, "charge": -0.61, "hydrogen_bonds_accepted": 0}, {"atoms": "Ta6–F11", "group": "F", "length_ang": 1.98, "bond_order": 0.61, "charge": -0.59, "hydrogen_bonds_accepted": 0}, {"atoms": "Ta6–O12", "group": "OH", "length_ang": 1.972, "bond_order": 0.81, "charge": -0.86, "hydrogen_bonds_accepted": 0}]}], "barrier": {"at_25_C_kJ_per_mol": {"ωB97M-V": 68.8, "PBE0-D3(BJ)": 60.0, "r²SCAN-D4": 60.8, "LC-ωPBE-D3(BJ)": 67.5, "ωB97M-V in C-PCM": 81.1}, "range_over_the_methods_kJ_per_mol": 21.1, "that_range_as_percent_of_ωB97M-V's_barrier": 31, "by_ωB97M-V_it_runs": "from intermediate 3 to saddle 5", "its_parts_by_ωB97M-V_kJ_per_mol": {"energy_in_a_vacuum": 65.6, "the_continuum": -0.7, "zero_point_energy": 0.2, "thermal_enthalpy": -3.8, "minus_T_times_entropy": 7.5}, "the_same_rise_by_the_structures'_B3LYP-D4_kJ_per_mol": 63.0}, "rates": [{"celsius": 25, "barrier_by_ωB97M-V_kJ_per_mol": 68.8, "log10_of_the_rate_per_second_with_1_mol_per_L_of_etchant": {"ωB97M-V": 0.7, "PBE0-D3(BJ)": 2.3, "r²SCAN-D4": 2.1, "LC-ωPBE-D3(BJ)": 1.0, "ωB97M-V in C-PCM": -1.4}}, {"celsius": 80, "barrier_by_ωB97M-V_kJ_per_mol": 70.3, "log10_of_the_rate_per_second_with_1_mol_per_L_of_etchant": {"ωB97M-V": 2.5, "PBE0-D3(BJ)": 3.8, "r²SCAN-D4": 3.6, "LC-ωPBE-D3(BJ)": 2.7, "ωB97M-V in C-PCM": 0.6}}], "another_path": {"mechanism": "binding first: the metal takes a new group, beside its waters or in place of one, and the bond breaks afterwards", "points": ["the reactants' complex", {"point": "saddle 6", "what": "Between the two ends of its descents, Ta6–F10 forms.", "unstable_mode_per_cm": "69i", "that_mode_mostly_changes": ["Ta6–F10"], "free_energy_at_25_C_kJ_per_mol": {"ωB97M-V": -42.7, "PBE0-D3(BJ)": -28.6, "r²SCAN-D4": -50.1, "LC-ωPBE-D3(BJ)": -44.4, "ωB97M-V in C-PCM": -102.3}, "energy_without_thermal_terms_by_ωB97M-V_kJ_per_mol": -119.4, "centre": "Ta6", "centre's_charge": 1.96, "centre's_neighbours": [{"atoms": "Ta6–O5", "group": "O(Ta), which leaves", "length_ang": 1.998, "bond_order": 0.69, "charge": -0.81, "hydrogen_bonds_accepted": 0}, {"atoms": "Ta6–O7", "group": "O", "length_ang": 1.796, "bond_order": 1.48, "charge": -0.77, "hydrogen_bonds_accepted": 1, "angle_from_the_leaving_atom": 103}, {"atoms": "Ta6–O8", "group": "OH", "length_ang": 2.002, "bond_order": 0.72, "charge": -0.91, "hydrogen_bonds_accepted": 0, "angle_from_the_leaving_atom": 150}, {"atoms": "Ta6–O9", "group": "OH", "length_ang": 2.038, "bond_order": 0.63, "charge": -0.85, "hydrogen_bonds_accepted": 1, "angle_from_the_leaving_atom": 81}, {"atoms": "Ta6–F10", "group": "F", "length_ang": 3.15, "bond_order": 0.04, "charge": -0.7, "hydrogen_bonds_accepted": 2, "angle_from_the_leaving_atom": 76}, {"atoms": "Ta6–O14", "group": "OH", "length_ang": 1.951, "bond_order": 0.87, "charge": -0.86, "hydrogen_bonds_accepted": 0, "angle_from_the_leaving_atom": 91}]}, "intermediate 2", "saddle 3", "intermediate 3", "saddle 4", "intermediate 4", "saddle 5", "the products' complex"], "barrier_at_25_C_kJ_per_mol": {"ωB97M-V": 68.8, "PBE0-D3(BJ)": 60.0, "r²SCAN-D4": 60.8, "LC-ωPBE-D3(BJ)": 67.5, "ωB97M-V in C-PCM": 81.1}}, "net_reaction": {"about": "That bond's reaction with the neutral reagent, between separate molecules in the continuum with no explicit water, each at 1 mol/L but for water, which is pure. Against eight measured equilibria, ωB97M-V's net reactions are 28 kJ/mol (109%) too favourable for the four in which HF replaces a borate's OH, and 6 (47%) off on average for the rest. Against the NBS tables (Wagman et al., J. Phys. Chem. Ref. Data 11, Suppl. 2, 1982), ωB97M-V in SMD hydrates a lone HF 14 kJ/mol (43%) too weakly, and a water 4 kJ/mol (16%) too strongly, which by itself makes the side with HF too high.", "smiles": "F + [O]=[Ta]([OH])([OH])[O][Ta](=[O])([OH])[OH] >> [O]=[Ta]([OH])([OH])[F] + [O]=[Ta]([OH])([OH])[OH]", "free_energy_at_25_C_kJ_per_mol": {"ωB97M-V": -27.2, "PBE0-D3(BJ)": -24.6, "r²SCAN-D4": -29.8, "LC-ωPBE-D3(BJ)": -27.6, "CCSD(T)": -17.4, "ωB97M-V in C-PCM": -20.1}, "energy_without_thermal_terms_by_ωB97M-V_kJ_per_mol": -15.5}, "other_saddles_or_held_points": {"about": "These are the structures' own B3LYP-D4 energies, with no thermal terms, above the reactants' complex. None is on the paths above.", "list": [{"between": ["the products' complex", "an intermediate with the bond whole, and a new group other than water on the metal"], "is_a_saddle": true, "energy_kJ_per_mol": -13.5, "changing_bonds_ang": ["O–Ta 3.54"]}, {"between": ["the products' complex", "intermediate 3"], "is_a_saddle": true, "energy_kJ_per_mol": -13.4, "changing_bonds_ang": ["O–Ta 3.23"]}, {"between": ["intermediate 4", "intermediate 1"], "is_a_saddle": true, "energy_kJ_per_mol": 12.7, "changing_bonds_ang": ["Ta–F 2.98"]}, {"between": ["intermediate 4", "an intermediate with the bond whole, and a new group other than water on the metal"], "is_a_saddle": true, "energy_kJ_per_mol": 15.0, "changing_bonds_ang": ["O–H 1.22", "O–H 1.21"]}, {"between": ["the reactants' complex", "a side reaction's product"], "is_a_saddle": true, "energy_kJ_per_mol": 35.0, "changing_bonds_ang": ["Ta–F 3.48", "Ta–F 3.20", "F–H 1.12", "F–H 1.16"]}]}, "starts_in_the_search": 9196, "series": ["MO(OH)₂–OMO(OH)₂, in which what changes is the element M", "TaO(OH)₂–OTaO(OH)₂ with each etchant"], "structures_ang": {"the separate cluster": ["O -0.142 1.440 -2.378", "Ta -0.532 1.682 -0.681", "O -2.404 2.093 -0.513", "O 0.510 3.146 0.005", "O -0.118 0.062 0.274", "Ta 0.558 -1.716 0.570", "O 1.246 -2.305 -0.937", "O -0.866 -2.887 1.118", "O 1.922 -1.690 1.924", "H -3.028 2.115 -1.255", "H 1.171 3.635 -0.509", "H -1.169 -3.655 0.610", "H 2.852 -1.922 1.772"], "the reactants' complex": ["O 1.878 -3.205 -1.449", "Ta 0.732 -1.848 -1.396", "O 1.535 -0.126 -2.089", "O -0.154 -2.104 -3.141", "O 1.146 -1.022 0.389", "Ta 0.719 0.360 1.615", "O 0.537 -0.730 3.204", "O 0.700 1.573 -0.240", "O -1.352 -0.215 1.067", "F -1.421 2.970 -0.782", "F -2.972 1.632 0.224", "O -1.006 -2.332 -0.480", "O -0.197 1.919 2.321", "O 2.511 1.009 1.950", "H 1.462 0.047 -3.039", "H -0.861 -1.515 -3.444", "H -0.092 2.131 -0.474", "H -2.006 0.467 0.752", "H -2.220 2.323 -0.287", "H -1.706 -2.707 -1.033", "H -1.397 -1.012 0.464", "H -0.911 2.474 1.979", "H 0.778 -1.668 3.240", "H 3.307 0.518 1.698", "H 0.989 1.062 -1.049"], "saddle 1": ["O -0.303 2.116 1.399", "Ta 1.339 1.398 0.684", "O 2.139 1.120 2.421", "O 2.585 0.245 -0.270", "O 0.138 -0.370 0.555", "Ta -1.906 -0.794 0.274", "O -2.563 0.509 1.284", "O -1.489 0.063 -1.521", "O -1.557 -2.341 1.459", "F -0.554 -2.902 -1.437", "F 1.531 -2.223 -0.662", "O -3.514 -1.627 -0.443", "O 2.234 3.067 0.297", "O 0.398 1.780 -1.329", "H 2.999 0.681 2.513", "H 2.407 -0.672 -0.569", "H -2.236 0.231 -2.114", "H 0.697 -1.114 0.208", "H -3.496 -2.355 -1.082", "H -0.788 -2.344 2.047", "H -1.187 1.690 1.459", "H 0.398 -2.631 -1.123", "H 2.091 3.643 -0.468", "H -0.370 1.131 -1.504", "H 1.008 1.701 -2.079"], "intermediate 1": ["O 0.137 -2.460 2.513", "Ta -0.461 -1.933 0.751", "O -1.332 -3.606 0.313", "O 1.216 -2.320 -0.152", "O 0.343 0.043 0.665", "Ta -0.422 1.980 0.280", "O -0.599 3.855 -0.259", "O -1.967 1.726 1.127", "O -1.001 1.249 -1.510", "F 2.670 -0.157 -0.447", "F 0.740 2.504 1.792", "O 1.650 2.105 -0.876", "O -1.245 -1.339 -1.287", "O -2.006 -0.976 1.404", "H -1.862 -3.801 -0.473", "H 1.893 -1.638 -0.389", "H -2.146 0.001 1.397", "H 0.108 4.330 -0.719", "H 2.177 1.244 -0.785", "H -0.424 1.434 -2.266", "H 2.236 2.818 -0.580", "H -1.178 -0.342 -1.451", "H -0.798 -1.772 -2.032", "H 0.981 -2.920 2.637", "H 1.288 -0.026 0.346"], "saddle 2": ["O -1.101 1.648 -1.175", "Ta -0.341 1.698 0.942", "O -0.803 3.581 0.783", "O -2.158 1.200 1.516", "O -0.095 -0.323 0.605", "Ta 0.764 -1.648 -0.671", "O -0.762 -2.823 -0.385", "O 1.835 -2.621 0.661", "O 0.312 1.785 2.767", "F 2.379 -0.426 -0.713", "F -1.701 -1.523 1.874", "O 1.405 1.895 0.106", "O -0.022 -0.451 -2.119", "O 1.442 -2.744 -2.149", "H -1.146 4.033 -0.001", "H -2.438 0.284 1.681", "H -1.355 -2.678 0.376", "H -2.066 1.590 -1.252", "H -0.937 -0.965 1.322", "H 1.925 1.138 -0.235", "H 1.254 1.934 2.944", "H -0.714 0.829 -1.653", "H 0.347 -0.425 -3.013", "H 1.231 -2.624 -3.086", "H 2.745 -2.367 0.875"], "intermediate 2": ["O -2.916 -1.326 -0.873", "Ta -1.917 -0.158 0.010", "O -3.389 0.994 0.658", "O -1.527 -1.196 1.672", "O -0.098 -0.593 -0.679", "Ta 1.774 -0.721 -0.497", "O 1.944 -2.547 -1.196", "O 2.191 0.233 -2.087", "O 1.818 0.880 0.729", "F 0.348 1.803 -2.792", "F 3.593 -1.016 0.260", "O 1.124 -1.793 1.467", "O -1.684 1.347 -1.551", "O -0.673 1.443 1.283", "H -3.221 1.825 1.125", "H -2.025 -2.016 1.807", "H 0.313 1.314 1.138", "H 2.509 -3.237 -0.821", "H 1.596 -1.521 2.269", "H 2.487 0.956 1.425", "H 0.158 -1.617 1.643", "H -2.246 2.135 -1.548", "H -0.792 1.550 -2.086", "H -0.856 2.369 1.068", "H 1.489 0.892 -2.422"], "saddle 3": ["O 1.225 2.573 -1.178", "Ta 0.838 1.369 0.292", "O 2.272 1.998 1.464", "O -0.587 2.417 1.021", "O -0.341 0.135 -0.558", "Ta -1.350 -1.508 -0.928", "O -0.665 -1.624 -2.756", "O -2.998 -0.829 -0.991", "O -0.828 -1.961 0.988", "F 1.681 -2.029 -1.640", "F -1.753 -3.450 -0.972", "O -3.097 1.646 0.337", "O 2.308 -0.022 -0.505", "O 0.647 -0.123 1.929", "H 2.746 1.549 2.177", "H -3.692 1.526 1.092", "H -3.083 0.768 -0.117", "H 0.303 -1.814 -2.669", "H -1.531 2.172 0.812", "H -0.869 -2.881 1.283", "H 1.924 2.395 -1.826", "H 2.056 -0.938 -1.019", "H 3.248 0.005 -0.276", "H 1.446 -0.428 2.385", "H 0.101 -0.944 1.654"], "intermediate 3": ["O 2.445 -0.622 -1.516", "Ta 1.475 -1.160 -0.127", "O 1.677 -3.118 -0.316", "O 2.731 -0.896 1.351", "O 0.448 0.513 0.193", "Ta -1.126 1.518 0.475", "O -1.424 0.373 2.113", "O -2.064 0.313 -0.810", "O -0.807 2.831 -0.995", "F -0.355 2.905 1.647", "F -2.925 2.274 0.873", "O 1.232 1.746 -2.719", "O -0.369 -1.570 -1.344", "O -0.019 -1.832 1.612", "H 1.105 -3.733 0.167", "H 3.616 -0.547 1.176", "H -2.983 0.416 -1.094", "H -2.185 0.495 2.698", "H 0.548 2.082 -2.102", "H -0.570 3.753 -0.818", "H 1.620 0.965 -2.275", "H -0.736 -2.467 -1.306", "H -1.130 -0.920 -1.218", "H -0.580 -1.072 1.939", "H 0.375 -2.248 2.394"], "saddle 4": ["O -0.250 1.985 -1.608", "Ta -0.859 1.502 0.358", "O -2.294 2.855 0.485", "O 0.464 2.875 0.792", "O 0.548 -0.007 0.229", "Ta 0.689 -1.971 0.602", "O 1.513 -2.462 -1.098", "O -1.121 -2.160 -0.066", "O 0.719 -3.820 1.293", "F 0.123 -1.486 2.479", "F 2.537 -1.595 1.261", "O 1.945 0.865 -1.552", "O -1.156 0.862 2.172", "O -2.173 0.281 -0.530", "H -3.215 2.605 0.325", "H 0.834 3.521 0.174", "H -1.615 -1.342 -0.332", "H 2.065 0.212 -2.263", "H 2.470 -2.532 -1.224", "H 0.411 -4.079 2.173", "H -0.792 1.593 -2.308", "H 1.084 1.442 -1.784", "H -0.711 0.042 2.473", "H -2.641 0.467 -1.356", "H 1.425 0.349 -0.695"], "intermediate 4": ["O -0.435 -2.045 2.617", "Ta -0.150 -1.511 0.955", "O -0.896 -3.061 -0.055", "O 1.756 -2.072 0.819", "O 0.734 0.440 1.319", "Ta 0.688 2.420 0.506", "O 1.055 1.777 -1.333", "O -1.166 2.065 0.308", "O 0.708 4.283 -0.023", "F 2.637 2.212 0.821", "F 0.613 3.027 2.379", "O -1.867 -2.170 -2.452", "O 0.229 -0.819 -1.272", "O -1.829 -0.391 0.667", "H -1.307 -3.780 0.446", "H 2.273 -1.799 0.046", "H -1.546 1.134 0.426", "H 1.955 1.781 -1.692", "H -1.606 -2.752 -3.182", "H 0.685 5.051 0.566", "H -1.626 -2.662 -1.629", "H -0.490 -1.065 -1.896", "H 0.469 0.131 -1.413", "H -2.494 -0.475 1.367", "H 1.609 0.281 1.707"], "saddle 5": ["O -1.664 -1.046 -2.480", "Ta -0.301 0.194 -1.831", "O -1.073 1.817 -2.585", "O 0.859 0.011 -3.407", "O -1.129 0.514 -0.105", "Ta 0.163 -0.853 2.622", "O 1.634 -0.239 1.544", "O -0.157 -2.353 1.310", "O 0.924 -1.671 3.991", "F -0.085 0.984 3.373", "F -1.790 -0.944 2.907", "O 1.359 0.880 -0.880", "O 0.522 -1.792 -1.113", "O -0.758 2.750 1.440", "H -1.714 2.315 -2.056", "H 1.491 -1.796 -1.084", "H 2.200 0.826 -1.356", "H 1.541 0.203 0.653", "H -1.623 -2.011 -2.417", "H -0.954 -2.896 1.399", "H -0.464 2.261 2.237", "H 0.225 -2.048 -0.173", "H 1.741 0.365 -3.585", "H -0.976 1.305 0.467", "H 0.030 3.222 1.131"], "the products' complex": ["O -2.520 -2.256 -1.408", "Ta -0.610 -1.998 -0.997", "O -0.310 -3.870 -0.596", "O -0.204 -2.065 -2.932", "O -1.085 0.160 -1.465", "Ta 0.841 1.979 1.646", "O -0.533 2.096 0.180", "O 1.820 0.780 0.564", "O -0.031 0.389 2.550", "F -0.481 3.021 2.716", "F 2.078 2.031 3.192", "O 1.720 3.652 1.083", "O 1.318 -1.351 -0.810", "O -0.812 -1.437 0.810", "H -0.187 -4.528 -1.297", "H -1.308 2.661 0.317", "H 1.654 -0.065 0.032", "H -0.818 0.460 -2.347", "H 0.554 -1.667 -3.382", "H -0.644 0.539 3.283", "H 2.110 4.306 1.680", "H -0.858 0.905 -0.817", "H 1.895 -1.367 -1.587", "H -0.524 -0.753 1.479", "H -3.064 -1.622 -1.895"], "saddle 6": ["O 0.713 -2.723 -1.589", "Ta 0.074 -0.902 -1.810", "O 1.517 -0.251 -2.922", "O -1.123 -1.332 -3.279", "O 0.663 -0.247 -0.135", "Ta 0.533 0.622 1.660", "O 1.754 -0.261 2.636", "O -0.477 1.732 2.984", "O -1.227 -0.405 1.694", "F -0.703 2.765 -0.290", "F 3.075 -1.586 4.135", "O -1.706 -1.478 -0.573", "O -0.934 1.009 -1.877", "O 1.484 2.201 1.021", "H 2.289 0.210 -2.562", "H -2.068 -1.208 -3.443", "H -0.013 2.515 3.317", "H -1.919 -0.098 2.297", "H 2.511 -1.026 3.501", "H -2.579 -1.264 -0.938", "H -1.648 -1.065 0.359", "H -1.476 1.272 -2.635", "H -0.841 1.822 -1.167", "H 0.850 2.701 0.449", "H 1.252 -3.001 -0.834"]}, "run_times": ["search by a learned potential (OrbMol-v2) plus a model of solvation (25 atoms): 795 s on 32 vCPUs (AMD EPYC).", "convergence of saddles, with the descents to their ends, by B3LYP-D4 in C-PCM water, in PySCF, 18 runs (25 atoms): 469 to 2,148 s each on 16 vCPUs (AMD EPYC, Intel Xeon).", "relaxation of the lowest candidates by B3LYP-D4 in C-PCM water, in PySCF, 11 runs (25 atoms): 141 to 872 s each on 16 vCPUs (AMD EPYC).", "search by a learned potential (OrbMol-v2) plus a model of solvation, 5 runs (12 to 25 atoms): 138 to 3,557 s each on 16 vCPUs (AMD EPYC).", "vibrations by B3LYP-D4 in C-PCM water, in PySCF, 13 runs (25 atoms): 718 to 940 s each on 32 vCPUs (AMD EPYC, Intel Xeon).", "def2-TZVPD single points in PySCF, in four functionals in SMD water, and in ωB97M-V also in C-PCM and a vacuum, 22 runs (25 atoms): 645 to 1,300 s each on 8 vCPUs (AMD EPYC, Intel Xeon).", "relaxation of the lowest candidates by B3LYP-D4 in C-PCM water, in PySCF (13 atoms): 449 s on 8 vCPUs (AMD EPYC).", "vibrations by B3LYP-D4 in C-PCM water, in PySCF (13 atoms): 232 s on 16 vCPUs (AMD EPYC).", "relaxation of the lowest candidates by B3LYP-D4 in C-PCM water, in PySCF, 7 runs (2 to 12 atoms): 12 to 130 s each on 4 vCPUs (AMD EPYC, Intel Xeon).", "vibrations by B3LYP-D4 in C-PCM water, in PySCF, 6 runs (2 to 12 atoms): 7 to 189 s each on 4 vCPUs (AMD EPYC, Intel Xeon).", "def2-TZVPD single points in PySCF, in four functionals in SMD water, and in ωB97M-V also in C-PCM and a vacuum, 6 runs (2 to 13 atoms): 11 to 359 s each on 4 vCPUs (AMD EPYC, Intel Xeon).", "search by a learned potential (OrbMol-v2) plus a model of solvation, 3 runs (2 to 8 atoms): 11 to 170 s each on 4 vCPUs (AMD EPYC)."]}